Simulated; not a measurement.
{"formula": "BiSiTe3", "space_group": "P-31m", "property": "band gap", "method": {"name": "HSE06, without phonons or spin–orbit coupling, but for the values that name the coupling", "program": "dft", "known_error": "In our tests on 56 compounds of Tl, Pb or Bi, HSE06 without spin–orbit coupling missed the measured gap by 0.5 eV on average, and was usually too wide."}, "notes": ["HSE06's band edges were sought on its k-mesh, at points where the ground state's bands lie at or near their edges, and where its own levels pointed to a narrower gap. So a place that symmetry doesn't fix is usually taken from those bands, and is only rough.", "The change that spin–orbit coupling makes to the gap is from HSE06 made self-consistent with it.", "The gap with the coupling is the one to compare with measurement.", "In our tests on 16 gaps under 4 eV, HSE06 with the coupling was 0.2 eV narrower than measured on average, and it can be 1 eV narrower in an ionic crystal.", "Coordinates of k are in the reciprocal axes of the conventional cell.", "The remaining notes are on the crystal's structure and ground state.", "The ground state's two gaps alone don't show whether spin–orbit coupling has inverted the bands."], "caution": "Some of these results are doubtful; see the notes after them.", "values": {"band_gap_eV": 1.18, "gap_type": "indirect", "valence_top_at": "A", "conduction_bottom_at": "near k = (0.33, 0.33, 0.11)", "least_direct_gap_eV": 1.26, "least_direct_gap_at": "A", "band_gap_with_spin_orbit_eV": 0.35, "gap_type_with_spin_orbit": "direct, or nearly so", "least_direct_gap_with_spin_orbit_eV": 0.35}, "measured": ["Measured on SiBiTe3 (R-3): band gap 0.25 eV (infrared absorption edge)."], "structure": {"cell": {"a": 7.294, "c": 7.307}, "sites": [["Bi", "2c", "1/3", "2/3", 0], ["Si", "2e", 0, 0, 0.1583], ["Te", "6k", 0.3265, 0, 0.2724]], "relaxed_in": "r²SCAN+rVV10", "starting_structure": "a calculated one, made by putting other elements into a structure from the Materials Project or the Crystallography Open Database and relaxing it with the learned potential PET-OMat"}, "ground_state": {"method": "r²SCAN+rVV10", "program": "dft", "energy_above_hull_meV_per_atom": 0, "band_gap_eV": 0.95, "band_gap_with_spin_orbit_eV": 0.24, "magnetic_order": "none"}, "notes_on_the_results": {"notes": ["In so narrow a gap the coupling may have inverted the bands, which this calculation doesn't check."]}, "run_times": {"this_property": ["HSE06 single point with band energies, 3 runs (10 atoms): from 47 s (12 k-points, bands at 4 k-points) to 49 s (3×3×3 k-mesh, bands at 4 k-points) on 16 vCPUs, summing to 2.4 min.", "HSE06+SOC single point with band energies, 3 runs (10 atoms, 3×3×3 k-mesh): from 1.9 min (bands at 2 k-points) to 2.1 min (bands at 3 k-points) on 32 vCPUs (AMD EPYC), summing to 6.0 min.", "Together these used 3.9 vCPU-hours."]}}